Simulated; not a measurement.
{"subject": "Diffusion of one Zr adatom at a B step (with a triangular microfacet) of Re(0001)", "series": ["Adatoms at a B step (with a triangular microfacet) of Re(0001), in which the adatom changes", "Zr adatoms at a B step (with a triangular microfacet) of metals' close-packed faces, in which the substrate's metal changes"], "substrate": "The cell has Re₁₀₈ and one adatom, in 8.25 × 19.58 Å at 90°, and is 25.1 Å high. It was cut from the hcp crystal (a = 2.752 Å in r²SCAN+rVV10, and r²SCAN+rVV10's c/a of 1.618), with close-packed rows along x, and its lowest 54 atoms are held. The slab is the vicinal (1 0 -1 8) face, whose straight steps have no kinks and lie only four or five rows apart. The clean slab was relaxed in each semilocal method, also from one random shake, which found nothing lower by over 0.02 eV. No other reconstruction was tried, whatever the real face does.", "method": {"r²SCAN+rVV10": "Plane-wave PAW in the DFT code, with a cutoff of 450 eV (the middle of a smooth one), 4 × 2 k-points shifted off Γ, Gaussian smearing of 0.15 eV extrapolated to zero, and a dipole correction. Spin is collinear, with a free moment. Each site and saddle is converged to 0.03 eV/Å on DFT's own forces, and each saddle's DFT curvature along its path is negative or nearly zero, unless a doubt says otherwise. Forces had an SCF tolerance of 1e-6 eV an atom, which is looser than the default. Each energy had the default, and the program's search for lower electronic states.", "PBEsol": "Converged in the same way at its own lattice constant (-0.0%), with a cutoff of 420 eV. Its points began at r²SCAN+rVV10's, and it had no search of its own for other sites or paths.", "RPBE": "Converged in the same way at its own lattice constant (+1.2%), with a cutoff of 420 eV. Its points began at r²SCAN+rVV10's, and it had no search of its own for other sites or paths.", "search": "The learned potential PET-MAD-S v1.6.0, corrected to this case's 41 r²SCAN+rVV10 points, proposed the structures. From 17 unlike places it found 7 sites and traced 5 paths between sites, and 3 exchanges with one surface atom, of which DFT followed the lowest if it came within about 0.6 eV of the hops. Every energy here is DFT's, but which sites a saddle joins, and the stability of each point in other directions, rest on that corrected potential.", "left_out": "The energies have no zero-point or thermal part, and no spin–orbit coupling. The cell is neutral, and the surface has no defects but those named."}, "known_errors": ["Against 5 measured barriers along steps, r²SCAN+rVV10's median error is 35% (0.27 eV), and against 10 measured Ehrlich–Schwoebel barriers it is 0.15 eV (120% of their mean size), with 0.68 eV the worst. PBEsol's are 39% and 136%, and RPBE's 30% and 98%. Always guessing the median measured value would err by 18% and 0.05 eV (44%), so both miss our marks. It was noticed afterwards that one measured descent probably counts from a trap at the step's brink. Counted so, r²SCAN+rVV10's median error falls to 0.10 eV (85%), which still misses. Real steps have kinks, at which descent can be easier. On flat faces, mostly of metals, r²SCAN+rVV10's barriers have a median error of 26% against 87 measurements, which misses our mark of 20%.", "Against 26 measured adsorption energies of metal atoms, nearly all on metals, r²SCAN+rVV10's median error is 26% (0.53 eV; always guessing the measured median gives 15%), and it binds too strongly in 21. That misses our mark of 10%.", "A harder search from other starts, begun on another potential, was made for 7 random cases of this sort (1 slower one had not ended, and may do worse). It changed none of 27 barriers by over 0.03 eV, and 1 more had a value in only one of the searches. Rearranged structures are only met by chance, and it met one over 0.1 eV below the usual search's lowest in none of those cases.", "In 4 random cases at steps, one more layer with a finer k-mesh and more vacuum changed barriers by a mean of 0.02 eV (4% of their mean size) and at most 0.05 eV, and adsorption energies by a mean of 0.01 eV (1% or less of their mean size) and at most 0.01 eV. It changed one case's Ehrlich–Schwoebel barriers by more, from +0.09 to -0.06 eV by a hop, and from -0.07 to -0.16 by exchange. Wider terraces weren't tried. "], "meanings": "An adsorption energy is from the clean slab and the free atom, and is negative where the atom binds. The terrace's hop runs along the step, between the first and second rows behind the edge's own. A barrier for descending counts from the lowest site at the brink, or from the terrace's if the brink has none. An Ehrlich–Schwoebel barrier is the descent's saddle less that of the terrace's hop. In an exchange the adatom takes the place of an atom of the edge, and pushes it out to the step's foot. Exchange on the terrace and along the foot isn't covered, though on some (100) faces it is the terrace's easier move.", "energies_eV": {"barrier for hopping on the terrace": {"RPBE": 0.144}, "barrier for hopping along the step's foot": {"r²SCAN+rVV10": 0.125, "PBEsol": 0.109, "RPBE": 0.129}, "barrier for descending by a hop": {"r²SCAN+rVV10": 1.286, "PBEsol": 1.286, "RPBE": 1.163}, "Ehrlich–Schwoebel barrier, by a hop": {"RPBE": 1.163}, "barrier for descending by exchange": {"r²SCAN+rVV10": 1.173, "PBEsol": 1.168, "RPBE": 1.104}, "Ehrlich–Schwoebel barrier, by exchange": {"PBEsol": 1.174, "RPBE": 1.104}, "energy at the step's foot, from the terrace": {"RPBE": -0.741}, "adsorption energy at the step's foot": {"r²SCAN+rVV10": -7.092, "PBEsol": -7.858, "RPBE": -6.554}}, "agreement_between_methods": ["The barrier for hopping along the step's foot spans 0.020 eV among these 3 methods, or 17% of their mean size.", "The adsorption energy at the step's foot spans 1.304 eV among these 3 methods, or 18% of their mean size.", "Of descent by a hop and descent by exchange, descent by exchange is lower in r²SCAN+rVV10, PBEsol and RPBE.", "They agree on the sign of each energy that more than one of them gives."], "rates_per_second": {"about": "At 25, 100, 250 and 400 °C, for crossing one copy of that saddle from the site that its barrier counts from, by transition-state theory with no tunnelling or recrossing. Every method takes r²SCAN+rVV10's prefactors, which treat the adatom alone, on a held slab, as a quantum harmonic oscillator. The prefactors haven't been checked against measurements, and an error of 0.1 eV in a barrier changes a rate 49-fold at 25 °C and 5.6-fold at 400 °C.", "hopping on the terrace": {"prefactor": "2.0e12, 2.0e12, 2.0e12, 2.0e12 (from vibrations of 2.4, 2.7 and 6.9 THz at the site, and 3.4 and 6.4 THz across the saddle)", "note": "The barrier is under 3 kT from 250 °C in PBEsol, and from 400 °C in r²SCAN+rVV10 and RPBE. The motion is then no longer by separate hops, and the rate is only a scale.", "r²SCAN+rVV10": "3.4e9, 1.2e10, 5.3e10, 1.2e11", "PBEsol": "1.4e10, 3.8e10, 1.2e11, 2.2e11", "RPBE": "7.5e9, 2.3e10, 8.3e10, 1.7e11", "fastest_over_slowest": "4.1, 3.1, 2.2, 1.9"}, "hopping along the step's foot": {"prefactor": "1.6e12, 1.6e12, 1.6e12, 1.6e12 (from vibrations of 2.1, 3.7 and 5.7 THz at the site, and 4.9 and 5.7 THz across the saddle)", "note": "The barrier is under 3 kT from 250 °C in r²SCAN+rVV10, PBEsol and RPBE. The motion is then no longer by separate hops, and the rate is only a scale.", "r²SCAN+rVV10": "1.2e10, 3.3e10, 1.0e11, 1.9e11", "PBEsol": "2.3e10, 5.4e10, 1.4e11, 2.4e11", "RPBE": "1.0e10, 2.9e10, 9.1e10, 1.7e11", "fastest_over_slowest": "2.2, 1.9, 1.6, 1.4"}, "descending by a hop": {"prefactor": "2.8e12, 2.8e12, 2.7e12, 2.7e12 (from vibrations of 2.4, 2.5 and 6.7 THz at the site, and 2.6 and 5.8 THz across the saddle)", "r²SCAN+rVV10": "5.1e-10, 1.2e-5, 1.1e0, 6.4e2", "PBEsol": "5.1e-10, 1.2e-5, 1.1e0, 6.4e2", "RPBE": "6.1e-8, 5.4e-4, 1.7e1, 5.4e3", "fastest_over_slowest": "1.2e2, 46, 15, 8.3"}, "descending by exchange": {"prefactor": "2.0e12, 2.0e12, 2.0e12, 2.0e12 (assumed to be that for hopping on the terrace, so these rates may be tenfold off or more)", "r²SCAN+rVV10": "3.0e-8, 2.9e-4, 1.0e1, 3.3e3", "PBEsol": "3.7e-8, 3.4e-4, 1.1e1, 3.6e3", "RPBE": "4.4e-7, 2.5e-3, 4.7e1, 1.1e4", "fastest_over_slowest": "15, 8.5, 4.6, 3.3"}}, "sites_and_saddles_in_r²SCAN+rVV10": {"terrace site": {"nearest_neighbours_A": "1 Re at 2.60, 2 Re at 2.63", "distance_beyond_the_edge's_row_A": -3.15, "height_over_the_edge's_row_A": 2.14, "most_displaced_atom_of_the_slab": "Re, by 0.10 Å", "adatom's_Bader_charge_e": 1.09, "adatom's_Hirshfeld_moment_muB": 0.0, "change_in_the_work_function_eV": -0.69, "atoms_around_the_adatom_A": "Zr 0.00 0.00 0.00; Re 0.00 -1.08 -2.36; Re -1.43 1.32 -1.76; Re 1.44 1.32 -1.76; Re -2.74 -0.99 -2.36; Re 2.75 -0.99 -2.36; Re 0.00 3.54 -1.39"}, "saddle on the terrace": {"nearest_neighbours_A": "1 Re at 2.52, 1 Re at 2.53", "distance_beyond_the_edge's_row_A": -3.53, "height_over_the_edge's_row_A": 2.14, "most_displaced_atom_of_the_slab": "Re, by 0.11 Å", "adatom's_Bader_charge_e": 1.07, "adatom's_Hirshfeld_moment_muB": 0.41, "cell's_moment_muB": 0.56, "change_in_the_work_function_eV": -0.66, "adatom's_rough_share_of_the_motion_along_the_path": 0.94, "atoms_around_the_adatom_A": "Zr 0.00 0.00 0.00; Re -0.66 1.75 -1.70; Re 0.82 -0.70 -2.29; Re -1.98 -0.63 -2.23; Re 2.13 1.64 -1.66; Re -0.59 -2.92 -2.80; Re -3.35 1.67 -1.72"}, "site at the brink": {"energy_over_the_terrace_site_eV": 0.17, "nearest_neighbours_A": "1 Re at 2.55, 2 Re at 2.62", "distance_beyond_the_edge's_row_A": -1.41, "height_over_the_edge's_row_A": 2.1, "most_displaced_atom_of_the_slab": "Re, by 0.10 Å", "adatom's_Bader_charge_e": 1.06, "adatom's_Hirshfeld_moment_muB": 0.28, "cell's_moment_muB": 0.34, "change_in_the_work_function_eV": -0.64, "atoms_around_the_adatom_A": "Zr 0.00 0.00 0.00; Re 0.00 1.94 -1.66; Re -1.43 -0.44 -2.15; Re 1.44 -0.44 -2.15; Re -2.73 1.83 -1.73; Re 2.73 1.83 -1.73; Re 0.00 -2.67 -2.72; Re 0.00 0.89 -3.98"}, "saddle of the descent by a hop": {"energy_over_the_terrace_site_eV": 1.456, "nearest_neighbours_A": "1 Re at 2.50, 1 Re at 2.51", "distance_beyond_the_edge's_row_A": 0.83, "height_over_the_edge's_row_A": 1.87, "most_displaced_atom_of_the_slab": "Re, by 0.12 Å", "adatom's_Bader_charge_e": 0.95, "adatom's_Hirshfeld_moment_muB": 0.3, "cell's_moment_muB": 0.46, "change_in_the_work_function_eV": -0.68, "adatom's_rough_share_of_the_motion_along_the_path": 0.93, "atoms_around_the_adatom_A": "Zr 0.00 0.00 0.00; Re -1.49 -0.39 -1.97; Re 1.49 -0.39 -1.97; Re 0.00 -2.60 -2.45; Re 0.00 1.01 -3.69; Re -2.73 -2.66 -2.49; Re 2.73 -2.66 -2.49; Re -4.13 -0.38 -1.97"}, "saddle of the descent by exchange": {"energy_over_the_terrace_site_eV": 1.343, "nearest_neighbours_A": "1 Re at 2.58, 1 Re at 2.60, 1 Re at 2.76, 1 Re at 3.04", "distance_beyond_the_edge's_row_A": -0.73, "height_over_the_edge's_row_A": 1.74, "most_displaced_atom_of_the_slab": "Re, by 0.99 Å, with its neighbours 1 Re at 2.44, 1 Re at 2.48, 1 Zr at 2.58, 1 Re at 2.84 Å", "adatom's_Bader_charge_e": 1.07, "adatom's_Hirshfeld_moment_muB": 0.14, "cell's_moment_muB": 0.34, "change_in_the_work_function_eV": -0.58, "adatom's_rough_share_of_the_motion_along_the_path": 0.16, "atoms_around_the_adatom_A": "Zr 0.00 0.00 0.00; Re 0.44 2.09 -1.45; Re -1.12 -1.29 -1.96; Re 1.61 -1.11 -1.95; Re -2.42 1.07 -1.51; Re 3.09 1.08 -1.53; Re 0.31 0.20 -3.81"}, "site at the step's foot": {"nearest_neighbours_A": "1 Re at 2.67, 1 Re at 2.78, 2 Re at 2.79, 1 Re at 2.80", "distance_beyond_the_edge's_row_A": 2.38, "height_over_the_edge's_row_A": 0.04, "most_displaced_atom_of_the_slab": "Re, by 0.23 Å", "adatom's_Bader_charge_e": 1.21, "adatom's_Hirshfeld_moment_muB": 0.0, "change_in_the_work_function_eV": -0.28, "atoms_around_the_adatom_A": "Zr 0.00 0.00 0.00; Re -0.01 -0.93 -2.51; Re 1.41 1.45 -1.91; Re 1.42 -2.34 -0.51; Re -1.43 1.45 -1.91; Re -1.45 -2.34 -0.51; Re 2.70 -0.91 -2.17; Re -2.73 -0.91 -2.18; Re -0.01 3.72 -1.42"}, "saddle along the step's foot": {"energy_over_the_terrace_site_eV": -0.736, "nearest_neighbours_A": "1 Re at 2.46, 1 Re at 2.54, 1 Re at 2.87, 1 Re at 2.88", "distance_beyond_the_edge's_row_A": 2.32, "height_over_the_edge's_row_A": 0.11, "most_displaced_atom_of_the_slab": "Re, by 0.21 Å", "adatom's_Bader_charge_e": 1.17, "adatom's_Hirshfeld_moment_muB": 0.0, "change_in_the_work_function_eV": -0.32, "atoms_around_the_adatom_A": "Zr 0.00 0.00 0.00; Re -0.01 -2.40 -0.51; Re -0.01 1.61 -1.97; Re 1.37 -0.84 -2.38; Re -1.39 -0.84 -2.38; Re 2.74 -2.22 -0.63; Re -2.77 -2.22 -0.63; Re 2.75 1.51 -1.99; Re -2.77 1.51 -1.99"}}, "clean_surface": {"work_function_eV": {"r²SCAN+rVV10": 4.77, "PBEsol": 4.76, "RPBE": 4.51}}, "free_atom": {"moment_muB": {"r²SCAN+rVV10": 4.0, "PBEsol": 4.0, "RPBE": 2.0}, "note": "Each is that method's lowest state, while the real atom has 2 unpaired electrons (by ASE's table)."}, "run_times": ["r²SCAN+rVV10 relaxation of a bulk metal in the DFT code (2 atoms): 15 s on 8 vCPUs (AMD EPYC).", "r²SCAN+rVV10 relaxation of a clean slab (108 atoms): 2,513 s on 16 vCPUs (AMD EPYC 9755).", "search for sites and paths on the learned potential PET-MAD-S v1.6.0 (109 atoms): 488 s on 8 vCPUs (AMD EPYC).", "r²SCAN+rVV10 single points that steer the search in the DFT code, 6 runs (109 atoms): 19 to 44 s each on one H100.", "search for sites and paths on the learned potential PET-MAD-S v1.6.0, corrected to the DFT points so far, 4 runs (109 atoms): 231 to 847 s each on 8 vCPUs (AMD EPYC, Intel Xeon).", "r²SCAN+rVV10 points that settle a minimum, and its search for lower states, in the DFT code, 4 runs (109 atoms): 78 to 98 s each on one H100.", "r²SCAN+rVV10 points that settle a saddle, and its search for lower states, in the DFT code, 4 runs (109 atoms): 89 to 122 s each on one H100.", "r²SCAN+rVV10 single point of a clean slab, with the search for lower states, in the DFT code (108 atoms): 2,092 s on 16 vCPUs (AMD EPYC 9755).", "r²SCAN+rVV10 states of a free atom in the DFT code (1 atoms): 291 s on 8 vCPUs (AMD EPYC).", "r²SCAN+rVV10 single points for the adatom's vibrations in the DFT code, 6 runs (109 atoms): 31 to 99 s each on one H100.", "PBEsol relaxation of a bulk metal in the DFT code (2 atoms): 9 s on 8 vCPUs (AMD EPYC).", "PBEsol relaxation of a clean slab, 2 runs (108 atoms): 116 to 790 s each on 16 vCPUs (AMD EPYC, AMD EPYC 9755).", "PBEsol single point of a clean slab, with the search for lower states, in the DFT code (108 atoms): 512 s on 16 vCPUs (AMD EPYC).", "PBEsol states of a free atom in the DFT code (1 atoms): 100 s on 8 vCPUs (AMD EPYC).", "PBEsol points that settle a minimum, and its search for lower states, in the DFT code, 3 runs (109 atoms): 46 to 85 s each on one H100.", "PBEsol points that settle a saddle, and its search for lower states, in the DFT code, 4 runs (109 atoms): 59 to 70 s each on one H100.", "RPBE relaxation of a bulk metal in the DFT code (2 atoms): 8 s on 8 vCPUs (AMD EPYC).", "RPBE relaxation of a clean slab, 2 runs (108 atoms): 121 to 845 s each on 16 vCPUs (AMD EPYC, AMD EPYC 9755).", "RPBE single point of a clean slab, with the search for lower states, in the DFT code (108 atoms): 647 s on 16 vCPUs (AMD EPYC).", "RPBE states of a free atom in the DFT code (1 atoms): 22 s on 8 vCPUs (AMD EPYC).", "RPBE points that settle a minimum, and its search for lower states, in the DFT code, 3 runs (109 atoms): 50 to 57 s each on one H100.", "RPBE points that settle a saddle, and its search for lower states, in the DFT code, 4 runs (109 atoms): 55 to 70 s each on one H100."]}